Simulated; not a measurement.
{"formula": "TiTa3N4", "space_group": "Pm-3m", "property": "electron–phonon coupling and superconductivity", "method": {"name": "An attempt at harmonic phonons and their coupling to the electrons by linear response in PBEsol, with spin–orbit coupling", "program": "dft", "known_error": "In our tests on 11 heavy superconductors it gave 0.4 to 3.4 times the measured transition temperatures, and typically 0.8 times."}, "notes": ["The second relaxation has no spin–orbit coupling.", "It's in PBEsol since the DFT code's linear response in r²SCAN doesn't take spin–orbit coupling."], "structure": {"cell": {"a": 4.361}, "sites": [["Ti", "1a", 0, 0, 0], ["Ta", "3c", 0, 0.5, 0.5], ["N", "1b", 0.5, 0.5, 0.5], ["N", "3d", 0.5, 0, 0]], "relaxed_in": "r²SCAN", "starting_structure": "an ordered model of a disordered alloy, made by putting other elements into a structure from the Materials Project or the Crystallography Open Database and relaxing it with the learned potential PET-OMat"}, "values": {"electron_phonon_coupling_lambda": null, "superconducting_temperature_K": null}, "ground_state": {"method": "r²SCAN", "program": "dft", "energy_above_hull_meV_per_atom": 265, "magnetic_order": "none"}, "notes_on_the_results": {"notes": ["No value is given. In PBEsol it has an imaginary harmonic phonon, of 20.9i meV at Γ. The crystal may distort, or be held by its atoms' own motion, or the functional may be wrong. Over the three modes of that frequency, N has 63% of the atoms' mean square displacement, Ta 23% and Ti 13%. Of the mean square motion between N and its nearest neighbours (Ta and Ti), 2% is along the bonds and the rest across them. The run stops at the first phonon past about 2.5i meV, so any that it hadn't reached may be more strongly imaginary. For the linear response, the crystal was first relaxed again in PBEsol, where its volume is 1.5% smaller."]}, "run_times": {"this_property": ["PBEsol single point, 2 runs (8 atoms): 3 s (108 k-points) and 6 s (1,024 k-points) on 4 vCPUs (AMD EPYC).", "PBEsol relaxation (8 atoms, 500 k-points, 5 steps): 7 s on 4 vCPUs (AMD EPYC).", "PBEsol+SOC DFPT electron–phonon coupling with its ground state, Boltzmann resistivity and Eliashberg equations, stopped early after an imaginary phonon (8 atoms, 9×9×9 k-mesh, 3×3×3 q-mesh): 2.0 min on 60 vCPUs (Intel Xeon).", "Together these used 2.0 vCPU-hours."]}}